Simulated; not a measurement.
{"material": "α-FeSi₂ on AlGaAs₂(110)", "family": "semiconductors under one contact", "design": {"semiconductor": "AlGaAs2", "face": "(110)", "contact": "alpha-FeSi2"}, "name": "α-FeSi₂ on AlGaAs₂(110)", "semiconductor": "AlGaAs2", "semiconductor_face": "(110)", "contact": "alpha-FeSi2", "contact_structure": "tetragonal", "contact_space_group": "P4/mmm", "spin": "none, so any magnetic order is left out", "terminating_element": null, "segregated_element": null, "method": "Periodic cells of alternating semiconductor and contact, each with two interfaces and its own orientation of the contact, which takes the strain. The learned potential PET-MAD chose each cell's endings and arrangement. Our DFT code then relaxed all but the semiconductor's middle in r²SCAN (PAW, 480 eV). A barrier joins r²SCAN's Fermi level to the bulk's HSE06 band edges through the electrostatic potential in that middle, with spin–orbit coupling in the valence edge. It and the interface energy are means of the cell's two interfaces. The interface energy is against the bulk semiconductor and the strained contact, whose strain energy is the learned potential's, at the chemical potentials given, which are in the middle of any range that is left free, and against the pure element for any added atoms. That with no reservoir has each cell at the potentials that favour it least, of those that the two crystals allow with the difference between the two mixed elements held as given. A relaxation has settled once its forces are under 0.12 eV/Å and the next step promises under 0.03 eV, or once they are under 0.35 eV/Å and two steps have gained under 0.03 eV.", "check_against_measurements": {"summary": "The calculated electron barriers were compared with 84 published values, for cleanly laid metals and a few silicides on 16 semiconductors, and their difference between two semiconductors under one contact was 0.42 eV off (root mean square), or 0.38 eV without two partly finished cases. Diamond, SiC, GaN and ZnO were then set aside, as their barriers had been 0.6 to 1.2 eV off in separate checks of changing the contact, and on the other eleven it was 0.30 eV off, against 0.58 eV for predicting none, with barriers that were 0.16 eV too low on average, and nearly 0.4 eV on ZnS, ZnTe and CdTe. The difference between two contacts on one III–V crystal was worse than predicting none, and so was that between two nitrides or other such compounds on Si or Ge. On Ge, counting a later comparison, six of the seven contacts that were calculated under 0.35 eV measure 0.49 to 0.60. The ordered alloys, InAs, GaSb, AlSb, AlP, BP, BAs, BeTe, CdSe, the polar faces of CdS, compound contacts on any of these but Si and Ge, hole barriers, interface energies and the effect of changing the face are unchecked.", "properties": {"electron barrier": {"bar": "missed, with an error in a change of 0.42 eV, against a bar of 0.40 and 1.50 for predicting no change, once two partly finished cases are counted", "least_change_taken_as_resolved": "0.45 eV"}}, "failed": {"a barrier's change between two contacts on one III–V crystal": "an error in a change of 0.22 eV, against a bar of 0.40 and 0.17 for predicting no change", "a barrier's change between two nitrides or other such compounds on Si or Ge": "an error in a change of 0.36 eV, against a bar of 0.40 and 0.26 for predicting no change"}}, "notes": ["arsenic's chemical potential is against its layers as r²SCAN relaxed them, which lie much further apart than in grey arsenic", "every interface is clean and at 0 K; the search lets the outer 3 to 4 Å of each crystal mix, which for a reactive metal can take up most or all of the contact, as that may be only 11 Å thick", "the search is short and can miss the lowest arrangement, and the barriers have no image lowering or band bending", "the k-mesh is shifted to leave out the zone's centre, so states at a band's very edge aren't sampled; a negative barrier means that the Fermi level lies in the band, and its size is rough", "VASP supplied the band edges' small steps from the k-mesh to the true extrema, and the spin–orbit shift", "the two mixed elements' chemical potentials differ as the energies of formation of AlAs and GaAs do, or as nearly as the contact allows", "AlGaAs₂ is an ordered crystal, which stands for the alloy with equal parts", "a parent compound's calculated gap is 0.2 to 0.4 eV too narrow, so this crystal's is probably narrower than the real alloy's"], "electron_barrier_eV": 0.8, "hole_barrier_eV": 0.94, "hse06_band_gap_eV": 1.74, "interface_energy_J_per_m2": 1.8, "interface_energy_with_no_reservoir_J_per_m2": 2.15, "values_are": "means over the cells", "cells_without_a_result": 0, "barrier_standard_error_eV": 0.08, "barrier_standard_error_is": "from these cells' scatter", "chemical_potentials_against_the_elements_eV": {"Al": -0.79, "Ga": -0.45, "As": -0.45, "Fe": -0.32, "Si": -0.16}, "cells": [{"contact_face": "(001)", "contact_strains_percent": [5.6, -0.3], "area_angstrom2": 45.5, "formula": "Al15As27Fe24Ga13Si36", "electron_barrier_eV": 0.71, "hole_barrier_eV": 1.02, "interface_energy_J_per_m2": 1.78, "rough_electron_barriers_at_the_semiconductors_upper_and_lower_faces_from_the_field_in_its_middle_eV": [0.65, 0.78], "k_mesh": [6, 4, 1], "largest_force_eV_per_angstrom": 0.095, "relaxation_settled": true, "thickest_mixed_layer_angstrom": 0.0, "contact_atoms": 60, "contact_atoms_over_3.6_angstrom_from_the_semiconductors": 37, "structure_from_the_learned_potential": {"lattice_angstrom": [[0.0, 5.667, 0.0], [-8.029, 0.0, 0.0], [0.8, -0.067, 42.765]], "species": ["Si", "Si", "Si", "Si", "Si", "Si", "Fe", "Fe", "Fe", "Fe", "Fe", "Fe", "Al", "Al", "As", "As", "As", "As", "As", "Ga", "Ga", "Al", "Al", "As", "As", "Ga", "As", "Ga", "As", "Al", "Al", "As", "As", "Ga", "As", "Ga", "As", "Al", "Al", "As", "As", "Ga", "As", "Ga", "As", "Al", "Al", "As", "As", "Ga", "As", "Ga", "As", "As", "As", "Al", "Al", "Ga", "Ga", "As", "As", "Ga", "As", "As", "Al", "Al", "Al", "Fe", "Fe", "Fe", "Fe", "Fe", "Fe", "Si", "Si", "Si", "Si", "Si", "Si", "Si", "Si", "Si", "Si", "Si", "Si", "Fe", "Fe", "Fe", "Fe", "Fe", "Fe", "Si", "Si", "Si", "Si", "Si", "Si", "Si", "Si", "Si", "Si", "Si", "Si", "Fe", "Fe", "Fe", "Fe", "Fe", "Fe", "Si", "Si", "Si", "Si", "Si", "Si"], "cartesian_positions_angstrom": [[-8.027, 4.717, -15.236], [-5.343, 4.706, -15.181], [-2.685, 4.706, -15.182], [-2.668, 1.891, -15.118], [-5.359, 1.89, -15.117], [-8.028, 1.877, -15.072], [-6.68, 0.392, -13.929], [-1.347, 0.391, -13.931], [-1.334, 3.367, -13.918], [-6.691, 3.366, -13.92], [-4.013, 0.43, -13.833], [-4.012, 3.332, -13.792], [-5.499, 1.896, -12.389], [-2.529, 1.896, -12.39], [-8.028, 4.772, -12.398], [-2.677, 4.702, -12.32], [-5.351, 4.698, -12.32], [-5.987, 1.463, -10.02], [-2.03, 1.467, -10.023], [-8.025, 5.729, -10.022], [-4.006, 5.666, -9.889], [-1.989, 2.84, -8.015], [-6.038, 2.84, -8.014], [-8.028, 4.257, -8.06], [-4.013, 4.185, -7.997], [-4.015, 0.0, -6.022], [-6.022, 1.422, -6.022], [0.0, 0.0, -6.022], [-2.007, 1.422, -6.022], [-6.022, 2.833, -4.015], [-2.007, 2.833, -4.015], [-4.015, 4.245, -4.015], [0.0, 4.245, -4.015], [-4.015, 0.0, -2.007], [-6.022, 1.422, -2.007], [0.0, 0.0, -2.007], [-2.007, 1.422, -2.007], [-6.022, 2.833, 0.0], [-2.007, 2.833, 0.0], [-4.015, 4.245, 0.0], [0.0, 4.245, 0.0], [-4.015, 0.0, 2.007], [-6.022, 1.422, 2.007], [0.0, 0.0, 2.007], [-2.007, 1.422, 2.007], [-6.022, 2.833, 4.015], [-2.007, 2.833, 4.015], [-4.015, 4.245, 4.015], [0.0, 4.245, 4.015], [-4.015, 0.0, 6.022], [-6.022, 1.422, 6.022], [0.0, 0.0, 6.022], [-2.007, 1.422, 6.022], [-4.028, 4.227, 8.001], [-8.025, 4.213, 8.027], [-6.024, 2.845, 8.008], [-2.019, 2.819, 8.046], [-7.943, 5.659, 9.976], [-4.082, 5.554, 10.031], [-2.024, 1.332, 9.996], [-6.007, 1.588, 10.119], [-4.534, 4.62, 12.265], [-7.188, 4.698, 12.376], [-1.93, 4.64, 12.402], [-1.882, 1.833, 12.387], [-7.178, 1.856, 12.426], [-4.577, 1.801, 12.491], [-0.517, 3.298, 13.846], [-0.523, 0.372, 13.895], [-3.195, 3.254, 13.932], [-5.906, 0.39, 13.96], [-3.187, 0.4, 13.968], [-5.894, 3.27, 13.965], [-1.85, 1.843, 15.182], [-7.232, 1.836, 15.191], [-4.554, 1.831, 15.212], [-4.535, 4.668, 15.214], [-1.862, 4.654, 15.227], [-7.231, 4.661, 15.251], [-1.864, 4.649, 17.552], [-7.23, 4.651, 17.564], [-4.546, 4.651, 17.543], [-1.864, 1.826, 17.528], [-7.23, 1.825, 17.534], [-4.547, 1.824, 17.539], [-0.532, 3.235, 18.914], [-5.885, 3.236, 18.907], [-3.206, 3.236, 18.906], [-0.532, 0.409, 18.906], [-5.885, 0.408, 18.905], [-3.206, 0.408, 18.899], [-1.87, 4.66, 20.251], [-7.221, 4.659, 20.253], [-4.544, 4.659, 20.247], [-1.87, 1.821, 20.251], [-7.22, 1.822, 20.254], [-4.544, 1.822, 20.248], [-1.872, 4.65, 22.571], [-7.225, 4.65, 22.573], [-4.55, 4.65, 22.569], [-1.873, 1.813, 22.568], [-7.225, 1.813, 22.573], [-4.549, 1.813, 22.567], [-0.535, 3.225, 23.915], [-5.884, 3.224, 23.915], [-3.21, 3.227, 23.911], [-0.535, 0.406, 23.919], [-5.884, 0.406, 23.918], [-3.21, 0.404, 23.92], [-1.878, 4.647, 25.26], [-7.224, 4.648, 25.238], [-4.542, 4.646, 25.26], [-1.876, 1.821, 25.297], [-7.224, 1.818, 25.32], [-4.543, 1.821, 25.297]]}, "structure_relaxed_in_r2scan": {"lattice_angstrom": [[0.0, 5.667, 0.0], [-8.029, 0.0, 0.0], [0.803, -0.052, 42.84]], "species": ["Si", "Si", "Si", "Si", "Si", "Si", "Fe", "Fe", "Fe", "Fe", "Fe", "Fe", "Al", "Al", "As", "As", "As", "As", "As", "Ga", "Ga", "Al", "Al", "As", "As", "Ga", "As", "Ga", "As", "Al", "Al", "As", "As", "Ga", "As", "Ga", "As", "Al", "Al", "As", "As", "Ga", "As", "Ga", "As", "Al", "Al", "As", "As", "Ga", "As", "Ga", "As", "As", "As", "Al", "Al", "Ga", "Ga", "As", "As", "Ga", "As", "As", "Al", "Al", "Al", "Fe", "Fe", "Fe", "Fe", "Fe", "Fe", "Si", "Si", "Si", "Si", "Si", "Si", "Si", "Si", "Si", "Si", "Si", "Si", "Fe", "Fe", "Fe", "Fe", "Fe", "Fe", "Si", "Si", "Si", "Si", "Si", "Si", "Si", "Si", "Si", "Si", "Si", "Si", "Fe", "Fe", "Fe", "Fe", "Fe", "Fe", "Si", "Si", "Si", "Si", "Si", "Si"], "cartesian_positions_angstrom": [[-8.027, 4.717, -15.235], [-5.353, 4.692, -15.186], [-2.671, 4.692, -15.186], [-2.652, 1.879, -15.111], [-5.372, 1.879, -15.111], [-8.027, 1.861, -15.072], [-6.676, 0.37, -13.902], [-1.348, 0.371, -13.902], [-1.327, 3.36, -13.907], [-6.696, 3.36, -13.907], [-4.013, 0.407, -13.838], [-4.012, 3.332, -13.812], [-5.484, 1.897, -12.393], [-2.54, 1.898, -12.393], [-8.028, 4.761, -12.381], [-2.672, 4.683, -12.317], [-5.351, 4.683, -12.316], [-5.99, 1.461, -10.014], [-2.034, 1.461, -10.014], [-8.027, 5.709, -10.046], [-4.012, 5.663, -9.909], [-1.993, 2.85, -8.024], [-6.035, 2.85, -8.024], [-8.028, 4.265, -8.045], [-4.014, 4.2, -7.984], [-4.015, 0.0, -6.022], [-6.022, 1.422, -6.022], [0.0, 0.0, -6.022], [-2.007, 1.422, -6.022], [-6.022, 2.833, -4.015], [-2.007, 2.833, -4.015], [-4.015, 4.245, -4.015], [0.0, 4.245, -4.015], [-4.015, 0.0, -2.007], [-6.022, 1.422, -2.007], [0.0, 0.0, -2.007], [-2.007, 1.422, -2.007], [-6.022, 2.833, 0.0], [-2.007, 2.833, 0.0], [-4.015, 4.245, 0.0], [0.0, 4.245, 0.0], [-4.015, 0.0, 2.007], [-6.022, 1.422, 2.007], [0.0, 0.0, 2.007], [-2.007, 1.422, 2.007], [-6.022, 2.833, 4.015], [-2.007, 2.833, 4.015], [-4.015, 4.245, 4.015], [0.0, 4.245, 4.015], [-4.015, 0.0, 6.022], [-6.022, 1.422, 6.022], [0.0, 0.0, 6.022], [-2.007, 1.422, 6.022], [-4.029, 4.227, 7.981], [-8.028, 4.217, 8.005], [-6.028, 2.846, 8.016], [-2.019, 2.829, 8.048], [-7.954, 5.637, 9.979], [-4.079, 5.511, 10.046], [-2.022, 1.33, 9.968], [-6.012, 1.576, 10.112], [-4.54, 4.622, 12.286], [-7.183, 4.685, 12.347], [-1.929, 4.621, 12.34], [-1.884, 1.838, 12.376], [-7.182, 1.857, 12.419], [-4.567, 1.806, 12.474], [-0.513, 3.304, 13.823], [-0.521, 0.359, 13.861], [-3.196, 3.26, 13.901], [-5.907, 0.373, 13.936], [-3.189, 0.383, 13.922], [-5.891, 3.264, 13.963], [-1.861, 1.828, 15.159], [-7.226, 1.821, 15.175], [-4.546, 1.814, 15.189], [-4.527, 4.668, 15.211], [-1.868, 4.651, 15.213], [-7.236, 4.656, 15.24], [-1.866, 4.65, 17.554], [-7.226, 4.651, 17.565], [-4.542, 4.653, 17.55], [-1.865, 1.825, 17.527], [-7.227, 1.825, 17.533], [-4.542, 1.824, 17.537], [-0.531, 3.236, 18.914], [-5.883, 3.236, 18.91], [-3.206, 3.237, 18.914], [-0.532, 0.406, 18.906], [-5.884, 0.406, 18.905], [-3.206, 0.406, 18.91], [-1.87, 4.657, 20.267], [-7.221, 4.656, 20.265], [-4.546, 4.656, 20.265], [-1.87, 1.819, 20.266], [-7.221, 1.818, 20.266], [-4.545, 1.818, 20.266], [-1.869, 4.655, 22.599], [-7.222, 4.654, 22.597], [-4.549, 4.655, 22.599], [-1.87, 1.816, 22.603], [-7.222, 1.816, 22.604], [-4.548, 1.816, 22.603], [-0.534, 3.234, 23.95], [-5.884, 3.235, 23.952], [-3.209, 3.235, 23.956], [-0.534, 0.403, 23.958], [-5.883, 0.403, 23.959], [-3.208, 0.402, 23.968], [-1.872, 4.646, 25.314], [-7.223, 4.65, 25.293], [-4.547, 4.646, 25.314], [-1.87, 1.823, 25.351], [-7.223, 1.819, 25.366], [-4.548, 1.823, 25.351]]}}, {"contact_face": "(101)", "contact_strains_percent": [-0.3, -1.7], "area_angstrom2": 45.5, "formula": "Al13As27Fe19Ga14Si30", "electron_barrier_eV": 1.02, "hole_barrier_eV": 0.72, "interface_energy_J_per_m2": 1.78, "rough_electron_barriers_at_the_semiconductors_upper_and_lower_faces_from_the_field_in_its_middle_eV": [0.74, 1.31], "k_mesh": [6, 4, 1], "largest_force_eV_per_angstrom": 0.112, "relaxation_settled": true, "thickest_mixed_layer_angstrom": 0.0, "contact_atoms": 49, "contact_atoms_over_3.6_angstrom_from_the_semiconductors": 29, "structure_from_the_learned_potential": {"lattice_angstrom": [[0.0, 5.667, 0.0], [-8.029, 0.0, 0.0], [1.701, 0.042, 39.077]], "species": ["Si", "Si", "Si", "Fe", "Fe", "Fe", "Si", "Si", "Si", "Fe", "Si", "Si", "Si", "Fe", "Fe", "Fe", "As", "Ga", "Ga", "Al", "Al", "As", "As", "As", "As", "Ga", "Ga", "Al", "Al", "As", "As", "Ga", "As", "Ga", "As", "Al", "Al", "As", "As", "Ga", "As", "Ga", "As", "Al", "Al", "As", "As", "Ga", "As", "Ga", "As", "Al", "Al", "As", "As", "Ga", "As", "Ga", "As", "As", "As", "Al", "Al", "Ga", "Ga", "As", "As", "As", "As", "Al", "Fe", "Fe", "Fe", "Si", "Si", "Si", "Si", "Si", "Si", "Fe", "Fe", "Fe", "Si", "Si", "Si", "Si", "Si", "Si", "Fe", "Fe", "Fe", "Si", "Si", "Si", "Si", "Si", "Si", "Fe", "Fe", "Fe", "Si", "Si", "Si"], "cartesian_positions_angstrom": [[-3.279, 4.791, -17.506], [-0.6, 4.79, -17.503], [-5.955, 4.827, -17.501], [-7.269, 2.987, -17.045], [-4.638, 2.988, -17.046], [-1.94, 2.992, -17.003], [-5.956, 1.189, -16.361], [-3.3, 1.254, -16.296], [-0.577, 1.254, -16.288], [-1.938, 5.196, -15.699], [-5.956, 3.672, -15.162], [-3.229, 3.532, -15.015], [-0.659, 3.531, -14.988], [-4.686, 1.893, -14.621], [-7.219, 1.901, -14.612], [-1.948, 1.772, -14.496], [-5.957, 5.753, -13.895], [-3.317, 5.795, -13.568], [-0.569, 5.823, -13.549], [-6.054, 2.805, -12.358], [-1.994, 2.63, -12.227], [-3.94, 4.13, -11.873], [-0.075, 4.162, -11.837], [-6.018, 1.45, -10.173], [-2.007, 1.402, -10.05], [-4.024, 5.674, -9.974], [-8.017, 5.687, -9.948], [-6.019, 2.797, -8.089], [-2.01, 2.831, -8.056], [-4.029, 4.23, -7.998], [-8.014, 4.224, -7.99], [-4.015, 0.0, -6.022], [-6.022, 1.422, -6.022], [0.0, 0.0, -6.022], [-2.007, 1.422, -6.022], [-6.022, 2.833, -4.015], [-2.007, 2.833, -4.015], [-4.015, 4.245, -4.015], [0.0, 4.245, -4.015], [-4.015, 0.0, -2.007], [-6.022, 1.422, -2.007], [0.0, 0.0, -2.007], [-2.007, 1.422, -2.007], [-6.022, 2.833, 0.0], [-2.007, 2.833, 0.0], [-4.015, 4.245, 0.0], [0.0, 4.245, 0.0], [-4.015, 0.0, 2.007], [-6.022, 1.422, 2.007], [0.0, 0.0, 2.007], [-2.007, 1.422, 2.007], [-6.022, 2.833, 4.015], [-2.007, 2.833, 4.015], [-4.015, 4.245, 4.015], [0.0, 4.245, 4.015], [-4.015, 0.0, 6.022], [-6.022, 1.422, 6.022], [0.0, 0.0, 6.022], [-2.007, 1.422, 6.022], [-4.005, 4.166, 7.917], [-0.015, 4.251, 8.036], [-6.037, 2.826, 8.062], [-1.998, 2.79, 8.09], [-4.039, 5.65, 9.783], [-7.937, 5.769, 9.954], [-5.915, 1.504, 10.161], [-2.085, 1.47, 10.257], [-4.155, 4.125, 11.786], [-7.103, 4.145, 11.813], [-1.582, 4.091, 12.012], [-5.614, 2.312, 12.515], [-2.895, 2.253, 12.597], [-0.193, 2.322, 12.743], [-4.247, 0.492, 13.087], [-6.948, 0.492, 13.125], [-1.55, 0.519, 13.133], [-1.589, 2.865, 14.376], [-4.261, 2.863, 14.341], [-6.893, 2.861, 14.413], [-5.584, 1.026, 14.943], [-2.929, 1.058, 14.987], [-0.227, 1.036, 15.029], [-4.243, 4.889, 15.49], [-6.926, 4.892, 15.518], [-1.578, 4.903, 15.503], [-4.256, 1.649, 16.77], [-6.918, 1.642, 16.786], [-1.58, 1.645, 16.784], [-5.586, 5.488, 17.331], [-0.236, 5.484, 17.357], [-2.919, 5.481, 17.338], [-4.251, 3.67, 17.909], [-6.92, 3.666, 17.91], [-1.579, 3.667, 17.912], [-4.251, 0.423, 19.148], [-6.937, 0.413, 19.175], [-1.568, 0.414, 19.173], [-5.587, 4.293, 19.712], [-0.237, 4.254, 19.696], [-2.919, 4.294, 19.716], [-4.252, 2.447, 20.27], [-6.943, 2.424, 20.315], [-1.559, 2.425, 20.313]]}, "structure_relaxed_in_r2scan": {"lattice_angstrom": [[0.0, 5.667, 0.0], [-8.029, 0.0, 0.0], [1.699, 0.082, 39.135]], "species": ["Si", "Si", "Si", "Fe", "Fe", "Fe", "Si", "Si", "Si", "Fe", "Si", "Si", "Si", "Fe", "Fe", "Fe", "As", "Ga", "Ga", "Al", "Al", "As", "As", "As", "As", "Ga", "Ga", "Al", "Al", "As", "As", "Ga", "As", "Ga", "As", "Al", "Al", "As", "As", "Ga", "As", "Ga", "As", "Al", "Al", "As", "As", "Ga", "As", "Ga", "As", "Al", "Al", "As", "As", "Ga", "As", "Ga", "As", "As", "As", "Al", "Al", "Ga", "Ga", "As", "As", "As", "As", "Al", "Fe", "Fe", "Fe", "Si", "Si", "Si", "Si", "Si", "Si", "Fe", "Fe", "Fe", "Si", "Si", "Si", "Si", "Si", "Si", "Fe", "Fe", "Fe", "Si", "Si", "Si", "Si", "Si", "Si", "Fe", "Fe", "Fe", "Si", "Si", "Si"], "cartesian_positions_angstrom": [[-3.28, 4.764, -17.515], [-0.595, 4.765, -17.512], [-5.954, 4.826, -17.479], [-7.275, 2.965, -17.07], [-4.629, 2.96, -17.073], [-1.937, 2.964, -17.022], [-5.956, 1.186, -16.348], [-3.312, 1.271, -16.271], [-0.563, 1.274, -16.261], [-1.938, 5.213, -15.757], [-5.953, 3.705, -15.163], [-3.21, 3.544, -15.011], [-0.67, 3.544, -14.991], [-4.688, 1.935, -14.618], [-7.206, 1.943, -14.6], [-1.948, 1.792, -14.502], [-5.954, 5.794, -13.853], [-3.305, 5.789, -13.608], [-0.578, 5.817, -13.591], [-6.07, 2.825, -12.324], [-1.989, 2.618, -12.237], [-3.926, 4.126, -11.885], [-0.095, 4.172, -11.839], [-6.023, 1.46, -10.156], [-2.014, 1.398, -10.056], [-4.034, 5.674, -9.972], [-8.02, 5.692, -9.936], [-6.02, 2.808, -8.073], [-2.013, 2.832, -8.055], [-4.029, 4.234, -7.999], [-8.018, 4.226, -7.988], [-4.015, 0.0, -6.022], [-6.022, 1.422, -6.022], [0.0, 0.0, -6.022], [-2.007, 1.422, -6.022], [-6.022, 2.833, -4.015], [-2.007, 2.833, -4.015], [-4.015, 4.245, -4.015], [0.0, 4.245, -4.015], [-4.015, 0.0, -2.007], [-6.022, 1.422, -2.007], [0.0, 0.0, -2.007], [-2.007, 1.422, -2.007], [-6.022, 2.833, 0.0], [-2.007, 2.833, 0.0], [-4.015, 4.245, 0.0], [0.0, 4.245, 0.0], [-4.015, 0.0, 2.007], [-6.022, 1.422, 2.007], [0.0, 0.0, 2.007], [-2.007, 1.422, 2.007], [-6.022, 2.833, 4.015], [-2.007, 2.833, 4.015], [-4.015, 4.245, 4.015], [0.0, 4.245, 4.015], [-4.015, 0.0, 6.022], [-6.022, 1.422, 6.022], [0.0, 0.0, 6.022], [-2.007, 1.422, 6.022], [-3.984, 4.168, 7.926], [-0.004, 4.236, 8.009], [-6.019, 2.825, 8.055], [-1.983, 2.773, 8.088], [-4.017, 5.656, 9.799], [-7.909, 5.763, 9.912], [-5.905, 1.496, 10.128], [-2.032, 1.451, 10.245], [-4.17, 4.127, 11.804], [-7.095, 4.15, 11.805], [-1.601, 4.096, 12.017], [-5.632, 2.308, 12.496], [-2.91, 2.24, 12.593], [-0.212, 2.304, 12.713], [-4.267, 0.49, 13.107], [-6.946, 0.488, 13.136], [-1.568, 0.519, 13.15], [-1.596, 2.852, 14.4], [-4.273, 2.858, 14.331], [-6.911, 2.86, 14.405], [-5.595, 1.029, 14.96], [-2.933, 1.058, 15.008], [-0.241, 1.045, 15.035], [-4.25, 4.878, 15.497], [-6.945, 4.888, 15.517], [-1.583, 4.897, 15.498], [-4.264, 1.663, 16.783], [-6.927, 1.658, 16.793], [-1.585, 1.657, 16.803], [-5.595, 5.49, 17.347], [-0.243, 5.497, 17.372], [-2.921, 5.487, 17.355], [-4.256, 3.673, 17.946], [-6.926, 3.672, 17.942], [-1.586, 3.676, 17.942], [-4.255, 0.449, 19.171], [-6.944, 0.44, 19.194], [-1.567, 0.439, 19.197], [-5.594, 4.32, 19.758], [-0.24, 4.268, 19.725], [-2.916, 4.322, 19.763], [-4.256, 2.465, 20.313], [-6.946, 2.444, 20.348], [-1.56, 2.444, 20.346]]}}, {"contact_face": "(001)", "contact_strains_percent": [5.8, -0.5], "area_angstrom2": 91.0, "formula": "Al28As55Fe48Ga24Si73", "electron_barrier_eV": 0.71, "hole_barrier_eV": 1.03, "interface_energy_J_per_m2": 1.84, "k_mesh": [4, 2, 1], "largest_force_eV_per_angstrom": 0.078, "relaxation_settled": true, "thickest_mixed_layer_angstrom": 0.0, "contact_atoms": 121, "contact_atoms_over_3.6_angstrom_from_the_semiconductors": 77, "structure_from_the_learned_potential": {"lattice_angstrom": [[8.029, 0.0, 0.0], [0.0, 11.333, 0.0], [2.172, -2.079, 42.778]], "species": ["Si", "Si", "Si", "Si", "Si", "Si", "Si", "Si", "Si", "Si", "Si", "Si", "Fe", "Fe", "Fe", "Fe", "Fe", "Fe", "Fe", "Fe", "Fe", "Fe", "Fe", "Fe", "Si", "Al", "Al", "As", "As", "As", "As", "Al", "As", "Al", "As", "Ga", "As", "As", "As", "Ga", "Ga", "Ga", "Al", "Al", "Al", "Al", "As", "As", "As", "As", "Ga", "As", "Ga", "As", "Ga", "As", "Ga", "As", "Al", "Al", "Al", "Al", "As", "As", "As", "As", "Ga", "As", "Ga", "As", "Ga", "As", "Ga", "As", "Al", "Al", "Al", "Al", "As", "As", "As", "As", "Ga", "As", "Ga", "As", "Ga", "As", "Ga", "As", "Al", "Al", "Al", "Al", "As", "As", "As", "As", "Ga", "As", "Ga", "As", "Ga", "As", "Ga", "As", "As", "As", "As", "As", "Al", "Al", "Al", "Al", "Ga", "Ga", "Ga", "Ga", "As", "As", "As", "As", "As", "As", "Al", "Al", "Al", "Al", "As", "As", "As", "As", "Fe", "Fe", "Fe", "Fe", "Fe", "Fe", "Fe", "Fe", "Fe", "Fe", "Fe", "Fe", "Si", "Si", "Si", "Si", "Si", "Si", "Si", "Si", "Si", "Si", "Si", "Si", "Si", "Si", "Si", "Si", "Si", "Si", "Si", "Si", "Si", "Si", "Si", "Si", "Fe", "Fe", "Fe", "Fe", "Fe", "Fe", "Fe", "Fe", "Fe", "Fe", "Fe", "Fe", "Si", "Si", "Si", "Si", "Si", "Si", "Si", "Si", "Si", "Si", "Si", "Si", "Si", "Si", "Si", "Si", "Si", "Si", "Si", "Si", "Si", "Si", "Si", "Si", "Fe", "Fe", "Fe", "Fe", "Fe", "Fe", "Fe", "Fe", "Fe", "Fe", "Fe", "Fe", "Si", "Si", "Si", "Si", "Si", "Si", "Si", "Si", "Si", "Si", "Si", "Si"], "cartesian_positions_angstrom": [[6.879, 5.495, -15.218], [0.797, 3.546, -15.204], [4.784, 11.211, -15.201], [2.85, 9.298, -15.202], [0.819, 11.173, -15.196], [0.898, 7.393, -15.198], [4.859, 3.592, -15.178], [4.912, 7.395, -15.181], [6.81, 1.715, -15.15], [2.893, 5.485, -15.137], [2.798, 1.708, -15.134], [6.869, 9.29, -15.114], [2.907, 7.414, -14.006], [0.828, 5.438, -13.999], [6.931, 7.365, -13.973], [4.808, 9.34, -13.944], [2.831, 3.592, -13.914], [4.949, 5.465, -13.902], [0.906, 9.316, -13.906], [6.806, 11.2, -13.891], [6.854, 3.614, -13.876], [0.777, 1.696, -13.85], [4.792, 1.727, -13.836], [2.807, 11.158, -13.808], [6.969, 5.543, -12.546], [0.94, 7.328, -12.459], [5.018, 7.43, -12.423], [4.899, 11.091, -12.402], [0.583, 11.06, -12.401], [0.912, 3.721, -12.368], [2.89, 9.11, -12.339], [2.741, 1.753, -12.328], [4.644, 3.759, -12.309], [6.75, 1.858, -12.307], [1.576, 6.963, -10.056], [7.526, 5.61, -10.111], [5.601, 7.189, -9.993], [2.449, 1.444, -9.932], [6.473, 1.48, -9.913], [0.43, 11.405, -9.898], [4.469, 11.41, -9.895], [3.674, 5.79, -9.738], [1.967, 8.435, -8.086], [2.006, 2.861, -8.006], [5.973, 8.524, -8.0], [6.095, 2.868, -7.976], [8.011, 4.282, -8.063], [0.025, 9.87, -8.049], [4.004, 9.891, -8.036], [4.011, 4.194, -7.977], [8.029, 0.0, -6.022], [6.022, 7.089, -6.022], [8.029, 5.667, -6.022], [6.022, 1.422, -6.022], [4.015, 0.0, -6.022], [2.007, 7.089, -6.022], [4.015, 5.667, -6.022], [2.007, 1.422, -6.022], [6.022, 8.5, -4.015], [6.022, 2.833, -4.015], [2.007, 8.5, -4.015], [2.007, 2.833, -4.015], [8.029, 9.911, -4.015], [8.029, 4.245, -4.015], [4.015, 9.911, -4.015], [4.015, 4.245, -4.015], [8.029, 0.0, -2.007], [6.022, 7.089, -2.007], [8.029, 5.667, -2.007], [6.022, 1.422, -2.007], [4.015, 0.0, -2.007], [2.007, 7.089, -2.007], [4.015, 5.667, -2.007], [2.007, 1.422, -2.007], [6.022, 8.5, 0.0], [6.022, 2.833, 0.0], [2.007, 8.5, 0.0], [2.007, 2.833, 0.0], [8.029, 9.911, 0.0], [8.029, 4.245, 0.0], [4.015, 9.911, 0.0], [4.015, 4.245, 0.0], [8.029, 0.0, 2.007], [6.022, 7.089, 2.007], [8.029, 5.667, 2.007], [6.022, 1.422, 2.007], [4.015, 0.0, 2.007], [2.007, 7.089, 2.007], [4.015, 5.667, 2.007], [2.007, 1.422, 2.007], [6.022, 8.5, 4.015], [6.022, 2.833, 4.015], [2.007, 8.5, 4.015], [2.007, 2.833, 4.015], [8.029, 9.911, 4.015], [8.029, 4.245, 4.015], [4.015, 9.911, 4.015], [4.015, 4.245, 4.015], [8.029, 0.0, 6.022], [6.022, 7.089, 6.022], [8.029, 5.667, 6.022], [6.022, 1.422, 6.022], [4.015, 0.0, 6.022], [2.007, 7.089, 6.022], [4.015, 5.667, 6.022], [2.007, 1.422, 6.022], [4.015, 9.884, 8.016], [4.007, 4.218, 8.017], [0.008, 9.909, 8.044], [8.014, 4.242, 8.046], [6.074, 2.838, 8.009], [1.948, 8.504, 8.009], [2.045, 2.847, 8.011], [5.977, 8.514, 8.011], [4.516, 11.36, 9.887], [3.51, 5.697, 9.887], [0.526, 11.392, 9.93], [7.498, 5.73, 9.929], [2.542, 1.449, 9.952], [6.51, 1.426, 9.953], [5.485, 7.118, 9.953], [1.518, 7.095, 9.956], [7.082, 9.008, 12.324], [0.937, 3.342, 12.325], [6.753, 1.692, 12.37], [1.262, 7.355, 12.371], [3.029, 1.679, 12.373], [4.988, 7.348, 12.374], [3.268, 5.239, 12.405], [4.752, 10.908, 12.406], [6.99, 5.289, 12.41], [1.026, 10.958, 12.411], [6.977, 10.967, 13.784], [1.033, 5.3, 13.787], [0.93, 1.528, 13.886], [7.082, 7.194, 13.886], [2.93, 10.999, 13.904], [5.083, 5.332, 13.905], [2.94, 3.465, 13.929], [5.072, 9.132, 13.93], [0.936, 9.141, 13.942], [7.077, 3.474, 13.942], [3.066, 7.155, 13.937], [4.948, 1.49, 13.938], [3.009, 9.086, 15.112], [5.008, 3.421, 15.112], [6.964, 1.53, 15.144], [1.052, 7.196, 15.144], [2.95, 1.536, 15.166], [5.064, 7.204, 15.167], [7.015, 9.108, 15.186], [0.998, 3.441, 15.187], [4.98, 10.992, 15.212], [3.036, 5.324, 15.212], [0.923, 11.006, 15.214], [7.094, 5.34, 15.216], [5.029, 7.202, 17.505], [1.012, 7.194, 17.495], [7.02, 9.096, 17.515], [5.008, 10.979, 17.527], [3.008, 9.092, 17.473], [0.979, 10.988, 17.528], [7.009, 1.529, 17.495], [5.014, 3.427, 17.474], [2.992, 1.537, 17.504], [1.0, 3.43, 17.517], [7.042, 5.32, 17.529], [3.013, 5.311, 17.528], [5.016, 9.091, 18.875], [1.0, 9.091, 18.864], [7.015, 10.984, 18.893], [5.009, 1.541, 18.868], [3.0, 10.98, 18.876], [0.992, 1.538, 18.885], [7.023, 3.426, 18.868], [5.023, 5.313, 18.878], [3.008, 3.426, 18.877], [1.008, 5.318, 18.895], [7.032, 7.204, 18.885], [3.014, 7.206, 18.87], [5.02, 7.205, 20.226], [1.008, 7.214, 20.23], [7.024, 9.094, 20.227], [5.006, 10.988, 20.225], [3.006, 9.094, 20.218], [0.997, 10.98, 20.226], [7.014, 1.547, 20.226], [5.016, 3.427, 20.226], [3.005, 1.54, 20.224], [1.001, 3.428, 20.231], [7.026, 5.314, 20.232], [3.017, 5.32, 20.231], [5.021, 7.194, 22.546], [1.006, 7.202, 22.551], [7.024, 9.085, 22.544], [5.011, 10.982, 22.541], [3.004, 9.085, 22.537], [0.998, 10.969, 22.542], [7.02, 1.534, 22.544], [5.021, 3.418, 22.551], [3.011, 1.532, 22.544], [1.008, 3.423, 22.55], [7.031, 5.31, 22.553], [3.02, 5.308, 22.552], [5.013, 9.095, 23.885], [0.999, 9.09, 23.906], [7.018, 10.978, 23.889], [5.017, 1.528, 23.908], [3.005, 10.973, 23.886], [1.0, 1.526, 23.89], [7.031, 3.418, 23.899], [5.028, 5.308, 23.905], [3.018, 3.417, 23.905], [1.012, 5.316, 23.902], [7.029, 7.204, 23.905], [3.013, 7.205, 23.897], [5.018, 7.219, 25.252], [1.009, 7.212, 25.299], [7.01, 9.105, 25.252], [5.006, 10.971, 25.278], [3.005, 9.099, 25.254], [0.99, 10.982, 25.272], [7.023, 1.525, 25.265], [5.035, 3.417, 25.291], [3.003, 1.516, 25.253], [1.006, 3.414, 25.244], [7.042, 5.315, 25.269], [3.022, 5.32, 25.261]]}, "structure_relaxed_in_r2scan": {"lattice_angstrom": [[8.029, 0.0, 0.0], [0.0, 11.333, 0.0], [2.179, -2.076, 42.866]], "species": ["Si", "Si", "Si", "Si", "Si", "Si", "Si", "Si", "Si", "Si", "Si", "Si", "Fe", "Fe", "Fe", "Fe", "Fe", "Fe", "Fe", "Fe", "Fe", "Fe", "Fe", "Fe", "Si", "Al", "Al", "As", "As", "As", "As", "Al", "As", "Al", "As", "Ga", "As", "As", "As", "Ga", "Ga", "Ga", "Al", "Al", "Al", "Al", "As", "As", "As", "As", "Ga", "As", "Ga", "As", "Ga", "As", "Ga", "As", "Al", "Al", "Al", "Al", "As", "As", "As", "As", "Ga", "As", "Ga", "As", "Ga", "As", "Ga", "As", "Al", "Al", "Al", "Al", "As", "As", "As", "As", "Ga", "As", "Ga", "As", "Ga", "As", "Ga", "As", "Al", "Al", "Al", "Al", "As", "As", "As", "As", "Ga", "As", "Ga", "As", "Ga", "As", "Ga", "As", "As", "As", "As", "As", "Al", "Al", "Al", "Al", "Ga", "Ga", "Ga", "Ga", "As", "As", "As", "As", "As", "As", "Al", "Al", "Al", "Al", "As", "As", "As", "As", "Fe", "Fe", "Fe", "Fe", "Fe", "Fe", "Fe", "Fe", "Fe", "Fe", "Fe", "Fe", "Si", "Si", "Si", "Si", "Si", "Si", "Si", "Si", "Si", "Si", "Si", "Si", "Si", "Si", "Si", "Si", "Si", "Si", "Si", "Si", "Si", "Si", "Si", "Si", "Fe", "Fe", "Fe", "Fe", "Fe", "Fe", "Fe", "Fe", "Fe", "Fe", "Fe", "Fe", "Si", "Si", "Si", "Si", "Si", "Si", "Si", "Si", "Si", "Si", "Si", "Si", "Si", "Si", "Si", "Si", "Si", "Si", "Si", "Si", "Si", "Si", "Si", "Si", "Fe", "Fe", "Fe", "Fe", "Fe", "Fe", "Fe", "Fe", "Fe", "Fe", "Fe", "Fe", "Si", "Si", "Si", "Si", "Si", "Si", "Si", "Si", "Si", "Si", "Si", "Si"], "cartesian_positions_angstrom": [[6.861, 5.507, -15.219], [0.803, 3.557, -15.222], [4.803, 11.21, -15.214], [2.837, 9.283, -15.214], [0.816, 11.174, -15.206], [0.87, 7.394, -15.19], [4.848, 3.612, -15.195], [4.889, 7.392, -15.172], [6.827, 1.719, -15.168], [2.874, 5.509, -15.145], [2.815, 1.707, -15.144], [6.854, 9.284, -15.128], [2.885, 7.42, -13.967], [0.811, 5.438, -13.998], [6.905, 7.362, -13.95], [4.784, 9.335, -13.952], [2.823, 3.594, -13.936], [4.929, 5.47, -13.88], [0.9, 9.31, -13.91], [6.809, 11.206, -13.911], [6.848, 3.62, -13.891], [0.796, 1.704, -13.861], [4.814, 1.738, -13.85], [2.808, 11.142, -13.805], [6.952, 5.522, -12.556], [0.908, 7.33, -12.467], [5.005, 7.459, -12.429], [4.907, 11.084, -12.412], [0.588, 11.058, -12.404], [0.91, 3.722, -12.351], [2.874, 9.13, -12.314], [2.762, 1.753, -12.351], [4.649, 3.748, -12.301], [6.777, 1.862, -12.318], [1.568, 6.963, -10.058], [7.511, 5.572, -10.134], [5.607, 7.212, -9.998], [2.468, 1.453, -9.936], [6.484, 1.474, -9.915], [0.456, 11.398, -9.907], [4.48, 11.384, -9.914], [3.686, 5.811, -9.718], [1.975, 8.431, -8.091], [2.002, 2.867, -8.015], [5.977, 8.528, -8.0], [6.094, 2.868, -7.983], [8.009, 4.293, -8.049], [0.03, 9.87, -8.039], [4.004, 9.897, -8.02], [4.015, 4.198, -7.964], [8.029, 0.0, -6.022], [6.022, 7.089, -6.022], [8.029, 5.667, -6.022], [6.022, 1.422, -6.022], [4.015, 0.0, -6.022], [2.007, 7.089, -6.022], [4.015, 5.667, -6.022], [2.007, 1.422, -6.022], [6.022, 8.5, -4.015], [6.022, 2.833, -4.015], [2.007, 8.5, -4.015], [2.007, 2.833, -4.015], [8.029, 9.911, -4.015], [8.029, 4.245, -4.015], [4.015, 9.911, -4.015], [4.015, 4.245, -4.015], [8.029, 0.0, -2.007], [6.022, 7.089, -2.007], [8.029, 5.667, -2.007], [6.022, 1.422, -2.007], [4.015, 0.0, -2.007], [2.007, 7.089, -2.007], [4.015, 5.667, -2.007], [2.007, 1.422, -2.007], [6.022, 8.5, 0.0], [6.022, 2.833, 0.0], [2.007, 8.5, 0.0], [2.007, 2.833, 0.0], [8.029, 9.911, 0.0], [8.029, 4.245, 0.0], [4.015, 9.911, 0.0], [4.015, 4.245, 0.0], [8.029, 0.0, 2.007], [6.022, 7.089, 2.007], [8.029, 5.667, 2.007], [6.022, 1.422, 2.007], [4.015, 0.0, 2.007], [2.007, 7.089, 2.007], [4.015, 5.667, 2.007], [2.007, 1.422, 2.007], [6.022, 8.5, 4.015], [6.022, 2.833, 4.015], [2.007, 8.5, 4.015], [2.007, 2.833, 4.015], [8.029, 9.911, 4.015], [8.029, 4.245, 4.015], [4.015, 9.911, 4.015], [4.015, 4.245, 4.015], [8.029, 0.0, 6.022], [6.022, 7.089, 6.022], [8.029, 5.667, 6.022], [6.022, 1.422, 6.022], [4.015, 0.0, 6.022], [2.007, 7.089, 6.022], [4.015, 5.667, 6.022], [2.007, 1.422, 6.022], [4.019, 9.884, 7.995], [4.006, 4.217, 7.995], [0.009, 9.91, 8.023], [8.016, 4.244, 8.024], [6.07, 2.842, 8.01], [1.955, 8.508, 8.01], [2.041, 2.845, 8.013], [5.984, 8.512, 8.013], [4.545, 11.338, 9.887], [3.479, 5.671, 9.887], [0.548, 11.368, 9.934], [7.476, 5.702, 9.934], [2.562, 1.449, 9.932], [6.534, 1.428, 9.933], [5.462, 7.116, 9.932], [1.49, 7.095, 9.933], [7.076, 9.004, 12.286], [0.945, 3.337, 12.286], [6.765, 1.705, 12.354], [1.256, 7.371, 12.354], [3.064, 1.682, 12.355], [4.958, 7.348, 12.355], [3.262, 5.227, 12.376], [4.76, 10.895, 12.376], [6.977, 5.284, 12.395], [1.044, 10.951, 12.395], [6.99, 10.954, 13.742], [1.032, 5.287, 13.741], [0.962, 1.533, 13.853], [7.06, 7.199, 13.854], [2.945, 11.006, 13.894], [5.077, 5.339, 13.895], [2.932, 3.469, 13.898], [5.089, 9.136, 13.897], [0.928, 9.14, 13.918], [7.094, 3.474, 13.918], [3.048, 7.144, 13.906], [4.974, 1.477, 13.907], [3.012, 9.071, 15.091], [5.009, 3.404, 15.092], [6.99, 1.529, 15.115], [1.031, 7.195, 15.115], [2.984, 1.546, 15.145], [5.036, 7.213, 15.145], [7.022, 9.112, 15.17], [0.999, 3.445, 15.17], [4.981, 10.989, 15.199], [3.04, 5.323, 15.2], [0.944, 11.01, 15.195], [7.077, 5.344, 15.196], [5.022, 7.208, 17.497], [1.005, 7.2, 17.484], [7.022, 9.094, 17.511], [5.017, 10.983, 17.521], [3.008, 9.091, 17.468], [0.992, 10.991, 17.519], [7.019, 1.534, 17.485], [5.015, 3.425, 17.468], [3.001, 1.542, 17.497], [1.002, 3.428, 17.511], [7.031, 5.324, 17.519], [3.006, 5.316, 17.521], [5.015, 9.095, 18.88], [1.001, 9.094, 18.868], [7.022, 10.984, 18.892], [5.014, 1.541, 18.875], [3.008, 10.981, 18.88], [1.0, 1.539, 18.887], [7.022, 3.429, 18.871], [5.016, 5.314, 18.88], [3.008, 3.428, 18.879], [1.002, 5.318, 18.892], [7.023, 7.204, 18.886], [3.01, 7.207, 18.876], [5.014, 7.203, 20.241], [1.004, 7.21, 20.242], [7.025, 9.092, 20.244], [5.013, 10.987, 20.243], [3.006, 9.093, 20.236], [1.004, 10.978, 20.243], [7.019, 1.544, 20.24], [5.016, 3.427, 20.24], [3.01, 1.538, 20.24], [1.0, 3.428, 20.245], [7.02, 5.313, 20.246], [3.012, 5.318, 20.245], [5.017, 7.201, 22.58], [1.001, 7.207, 22.584], [7.026, 9.089, 22.581], [5.015, 10.986, 22.581], [3.006, 9.089, 22.575], [1.001, 10.977, 22.58], [7.021, 1.541, 22.579], [5.016, 3.423, 22.584], [3.011, 1.54, 22.579], [1.003, 3.429, 22.582], [7.022, 5.316, 22.585], [3.01, 5.316, 22.584], [5.016, 9.095, 23.937], [1.0, 9.092, 23.948], [7.022, 10.983, 23.933], [5.016, 1.536, 23.955], [3.008, 10.978, 23.93], [1.002, 1.534, 23.938], [7.025, 3.424, 23.942], [5.017, 5.313, 23.943], [3.01, 3.424, 23.947], [1.002, 5.32, 23.942], [7.023, 7.206, 23.95], [3.011, 7.208, 23.942], [5.014, 7.208, 25.314], [1.005, 7.206, 25.358], [7.018, 9.103, 25.313], [5.011, 10.976, 25.341], [3.01, 9.099, 25.316], [0.996, 10.983, 25.331], [7.025, 1.53, 25.324], [5.026, 3.428, 25.35], [3.007, 1.524, 25.312], [0.998, 3.423, 25.312], [7.032, 5.312, 25.335], [3.012, 5.318, 25.328]]}}, {"contact_face": "(100)", "contact_strains_percent": [2.4, -2.6], "area_angstrom2": 68.3, "formula": "Al22As42Fe30Ga22Si50", "electron_barrier_eV": 0.74, "hole_barrier_eV": 1.0, "interface_energy_J_per_m2": 1.8, "k_mesh": [6, 2, 1], "largest_force_eV_per_angstrom": 0.078, "relaxation_settled": true, "thickest_mixed_layer_angstrom": 0.0, "contact_atoms": 80, "contact_atoms_over_3.6_angstrom_from_the_semiconductors": 54, "structure_from_the_learned_potential": {"lattice_angstrom": [[0.0, 5.667, 0.0], [-12.044, 0.0, 0.0], [-2.746, 0.55, 42.986]], "species": ["Fe", "Fe", "Fe", "Fe", "Fe", "Si", "Si", "Si", "Si", "Si", "Si", "Si", "Si", "Si", "Si", "Fe", "Fe", "Fe", "Fe", "Fe", "Al", "Al", "Al", "Al", "As", "As", "As", "As", "As", "Ga", "Ga", "As", "Ga", "Al", "Al", "Al", "As", "As", "As", "Ga", "As", "Ga", "As", "Ga", "As", "Al", "Al", "Al", "As", "As", "As", "Ga", "As", "Ga", "As", "Ga", "As", "Al", "Al", "Al", "As", "As", "As", "Ga", "As", "Ga", "As", "Ga", "As", "Al", "Al", "Al", "As", "As", "As", "Ga", "As", "Ga", "As", "Ga", "As", "As", "As", "As", "Al", "Al", "Al", "Ga", "Ga", "As", "As", "Ga", "As", "As", "Al", "As", "Al", "Al", "As", "As", "As", "Ga", "Ga", "As", "Ga", "Ga", "Fe", "Fe", "Fe", "Fe", "Fe", "Si", "Si", "Si", "Si", "Si", "Si", "Si", "Si", "Si", "Si", "Fe", "Fe", "Fe", "Fe", "Fe", "Si", "Si", "Si", "Si", "Si", "Si", "Si", "Si", "Si", "Si", "Fe", "Fe", "Fe", "Fe", "Fe", "Si", "Si", "Si", "Si", "Si", "Si", "Si", "Si", "Si", "Si", "Fe", "Fe", "Fe", "Fe", "Fe", "Si", "Si", "Si", "Si", "Si", "Si", "Si", "Si", "Si", "Si"], "cartesian_positions_angstrom": [[-7.028, 3.49, -16.562], [-9.458, 2.374, -16.545], [-4.623, 4.621, -16.524], [-11.869, 1.232, -16.48], [-2.221, 5.754, -16.466], [-8.872, 4.235, -15.225], [-10.028, 0.615, -15.141], [-2.805, 3.91, -15.119], [-0.404, 5.075, -15.111], [-5.225, 2.77, -15.09], [-6.41, 5.328, -15.074], [-11.27, 3.042, -15.057], [-7.607, 1.693, -15.063], [-1.646, 1.848, -15.032], [-4.017, 0.718, -14.994], [-7.093, 3.558, -13.973], [-9.427, 2.46, -13.908], [-4.593, 4.519, -13.882], [-11.864, 1.216, -13.784], [-2.143, 5.609, -13.733], [-9.791, 0.557, -12.533], [-1.776, 1.969, -12.296], [-11.043, 2.91, -12.209], [-5.717, 3.033, -12.218], [-8.502, 4.065, -12.21], [-0.255, 5.104, -12.214], [-3.249, 4.21, -12.046], [-5.93, 1.399, -10.265], [-10.15, 1.487, -10.065], [-8.056, 5.652, -10.109], [-3.88, 5.625, -10.026], [-2.008, 1.507, -9.896], [-0.09, 5.757, -9.816], [-6.012, 2.753, -8.116], [-9.992, 2.842, -8.019], [-2.049, 2.902, -7.95], [-7.987, 4.25, -8.074], [-4.068, 4.246, -8.017], [-12.031, 4.196, -7.987], [-8.029, 0.0, -6.022], [-10.037, 1.422, -6.022], [-4.015, 0.0, -6.022], [-6.022, 1.422, -6.022], [0.0, 0.0, -6.022], [-2.007, 1.422, -6.022], [-10.037, 2.833, -4.015], [-6.022, 2.833, -4.015], [-2.007, 2.833, -4.015], [-8.029, 4.245, -4.015], [-4.015, 4.245, -4.015], [0.0, 4.245, -4.015], [-8.029, 0.0, -2.007], [-10.037, 1.422, -2.007], [-4.015, 0.0, -2.007], [-6.022, 1.422, -2.007], [0.0, 0.0, -2.007], [-2.007, 1.422, -2.007], [-10.037, 2.833, 0.0], [-6.022, 2.833, 0.0], [-2.007, 2.833, 0.0], [-8.029, 4.245, 0.0], [-4.015, 4.245, 0.0], [0.0, 4.245, 0.0], [-8.029, 0.0, 2.007], [-10.037, 1.422, 2.007], [-4.015, 0.0, 2.007], [-6.022, 1.422, 2.007], [0.0, 0.0, 2.007], [-2.007, 1.422, 2.007], [-10.037, 2.833, 4.015], [-6.022, 2.833, 4.015], [-2.007, 2.833, 4.015], [-8.029, 4.245, 4.015], [-4.015, 4.245, 4.015], [0.0, 4.245, 4.015], [-8.029, 0.0, 6.022], [-10.037, 1.422, 6.022], [-4.015, 0.0, 6.022], [-6.022, 1.422, 6.022], [0.0, 0.0, 6.022], [-2.007, 1.422, 6.022], [-0.019, 4.224, 8.005], [-8.0, 4.228, 8.022], [-4.032, 4.258, 8.075], [-10.03, 2.846, 8.01], [-2.045, 2.834, 8.024], [-5.998, 2.807, 8.052], [-0.036, 5.725, 9.934], [-7.982, 5.68, 9.991], [-10.021, 1.376, 9.972], [-2.063, 1.409, 10.029], [-4.017, 5.589, 10.164], [-5.982, 1.441, 10.127], [-0.009, 4.277, 11.856], [-10.094, 2.919, 11.827], [-8.143, 4.346, 12.036], [-1.872, 2.758, 12.047], [-6.115, 2.834, 12.184], [-3.933, 4.183, 12.285], [-1.13, 1.383, 14.056], [-6.416, 1.13, 14.165], [-3.679, 5.833, 14.188], [-9.058, 5.696, 14.187], [-10.251, 2.284, 14.214], [-11.853, 4.779, 14.26], [-7.588, 3.358, 14.603], [-0.071, 2.786, 15.744], [-9.768, 4.006, 15.812], [-2.528, 1.659, 15.861], [-7.364, 5.313, 15.905], [-5.016, 0.728, 15.968], [-1.95, 3.534, 16.997], [-11.605, 4.678, 17.042], [-5.545, 4.538, 17.078], [-4.342, 2.496, 17.085], [-9.198, 5.863, 17.086], [-3.15, 5.593, 17.107], [-0.732, 1.068, 17.109], [-10.38, 2.224, 17.119], [-7.962, 3.442, 17.168], [-6.794, 1.398, 17.226], [-0.153, 2.912, 18.467], [-9.798, 4.056, 18.493], [-2.554, 1.78, 18.515], [-7.382, 5.201, 18.543], [-4.956, 0.654, 18.562], [-10.378, 2.24, 19.798], [-7.967, 3.382, 19.828], [-0.738, 1.099, 19.791], [-3.138, 5.633, 19.814], [-5.55, 4.51, 19.816], [-9.205, 5.871, 19.808], [-6.781, 1.347, 19.843], [-11.614, 4.727, 19.791], [-1.969, 3.593, 19.789], [-4.367, 2.475, 19.814], [-9.794, 4.051, 21.152], [-7.379, 5.19, 21.176], [-0.153, 2.912, 21.145], [-2.555, 1.782, 21.173], [-4.964, 0.656, 21.194], [-10.376, 2.236, 22.487], [-7.964, 3.37, 22.497], [-0.739, 1.102, 22.486], [-3.145, 5.634, 22.5], [-5.552, 4.502, 22.501], [-9.195, 5.87, 22.493], [-6.783, 1.335, 22.515], [-11.608, 4.733, 22.48], [-1.971, 3.599, 22.494], [-4.376, 2.466, 22.51], [-9.788, 4.053, 23.794], [-7.371, 5.18, 23.817], [-0.158, 2.919, 23.803], [-2.564, 1.782, 23.832], [-4.963, 0.643, 23.845], [-10.371, 2.235, 25.174], [-7.956, 3.36, 25.175], [-0.742, 1.109, 25.164], [-3.146, 5.637, 25.193], [-5.553, 4.493, 25.194], [-9.186, 5.867, 25.182], [-6.784, 1.32, 25.207], [-11.602, 4.739, 25.152], [-1.979, 3.597, 25.191], [-4.382, 2.455, 25.205]]}, "structure_relaxed_in_r2scan": {"lattice_angstrom": [[0.0, 5.667, 0.0], [-12.044, 0.0, 0.0], [-2.748, 0.555, 43.011]], "species": ["Fe", "Fe", "Fe", "Fe", "Fe", "Si", "Si", "Si", "Si", "Si", "Si", "Si", "Si", "Si", "Si", "Fe", "Fe", "Fe", "Fe", "Fe", "Al", "Al", "Al", "Al", "As", "As", "As", "As", "As", "Ga", "Ga", "As", "Ga", "Al", "Al", "Al", "As", "As", "As", "Ga", "As", "Ga", "As", "Ga", "As", "Al", "Al", "Al", "As", "As", "As", "Ga", "As", "Ga", "As", "Ga", "As", "Al", "Al", "Al", "As", "As", "As", "Ga", "As", "Ga", "As", "Ga", "As", "Al", "Al", "Al", "As", "As", "As", "Ga", "As", "Ga", "As", "Ga", "As", "As", "As", "As", "Al", "Al", "Al", "Ga", "Ga", "As", "As", "Ga", "As", "As", "Al", "As", "Al", "Al", "As", "As", "As", "Ga", "Ga", "As", "Ga", "Ga", "Fe", "Fe", "Fe", "Fe", "Fe", "Si", "Si", "Si", "Si", "Si", "Si", "Si", "Si", "Si", "Si", "Fe", "Fe", "Fe", "Fe", "Fe", "Si", "Si", "Si", "Si", "Si", "Si", "Si", "Si", "Si", "Si", "Fe", "Fe", "Fe", "Fe", "Fe", "Si", "Si", "Si", "Si", "Si", "Si", "Si", "Si", "Si", "Si", "Fe", "Fe", "Fe", "Fe", "Fe", "Si", "Si", "Si", "Si", "Si", "Si", "Si", "Si", "Si", "Si"], "cartesian_positions_angstrom": [[-7.02, 3.485, -16.546], [-9.446, 2.375, -16.539], [-4.62, 4.624, -16.499], [-11.859, 1.236, -16.485], [-2.222, 5.762, -16.466], [-8.864, 4.238, -15.221], [-10.027, 0.626, -15.143], [-2.813, 3.913, -15.093], [-0.397, 5.07, -15.102], [-5.236, 2.798, -15.084], [-6.413, 5.319, -15.092], [-11.239, 3.042, -15.054], [-7.6, 1.706, -15.049], [-1.648, 1.846, -15.015], [-3.999, 0.724, -14.982], [-7.092, 3.57, -13.945], [-9.404, 2.46, -13.879], [-4.599, 4.541, -13.835], [-11.856, 1.214, -13.789], [-2.138, 5.629, -13.718], [-9.78, 0.517, -12.589], [-1.77, 1.99, -12.319], [-11.069, 2.899, -12.23], [-5.735, 2.991, -12.225], [-8.49, 4.103, -12.188], [-0.215, 5.094, -12.225], [-3.221, 4.22, -12.033], [-5.951, 1.387, -10.258], [-10.133, 1.502, -10.072], [-8.068, 5.609, -10.106], [-3.887, 5.602, -10.047], [-2.032, 1.502, -9.907], [-0.084, 5.771, -9.846], [-6.017, 2.754, -8.118], [-10.006, 2.844, -8.024], [-2.048, 2.903, -7.967], [-7.996, 4.248, -8.043], [-4.072, 4.249, -8.01], [-12.035, 4.211, -7.992], [-8.029, 0.0, -6.022], [-10.037, 1.422, -6.022], [-4.015, 0.0, -6.022], [-6.022, 1.422, -6.022], [0.0, 0.0, -6.022], [-2.007, 1.422, -6.022], [-10.037, 2.833, -4.015], [-6.022, 2.833, -4.015], [-2.007, 2.833, -4.015], [-8.029, 4.245, -4.015], [-4.015, 4.245, -4.015], [0.0, 4.245, -4.015], [-8.029, 0.0, -2.007], [-10.037, 1.422, -2.007], [-4.015, 0.0, -2.007], [-6.022, 1.422, -2.007], [0.0, 0.0, -2.007], [-2.007, 1.422, -2.007], [-10.037, 2.833, 0.0], [-6.022, 2.833, 0.0], [-2.007, 2.833, 0.0], [-8.029, 4.245, 0.0], [-4.015, 4.245, 0.0], [0.0, 4.245, 0.0], [-8.029, 0.0, 2.007], [-10.037, 1.422, 2.007], [-4.015, 0.0, 2.007], [-6.022, 1.422, 2.007], [0.0, 0.0, 2.007], [-2.007, 1.422, 2.007], [-10.037, 2.833, 4.015], [-6.022, 2.833, 4.015], [-2.007, 2.833, 4.015], [-8.029, 4.245, 4.015], [-4.015, 4.245, 4.015], [0.0, 4.245, 4.015], [-8.029, 0.0, 6.022], [-10.037, 1.422, 6.022], [-4.015, 0.0, 6.022], [-6.022, 1.422, 6.022], [0.0, 0.0, 6.022], [-2.007, 1.422, 6.022], [-0.025, 4.237, 8.006], [-8.008, 4.238, 8.013], [-4.038, 4.267, 8.063], [-10.038, 2.853, 8.02], [-2.051, 2.838, 8.032], [-6.005, 2.815, 8.049], [-0.047, 5.74, 9.943], [-7.996, 5.697, 9.981], [-10.033, 1.388, 9.976], [-2.079, 1.413, 10.03], [-4.033, 5.592, 10.161], [-5.997, 1.449, 10.108], [-0.032, 4.281, 11.848], [-10.097, 2.938, 11.839], [-8.135, 4.364, 12.015], [-1.89, 2.76, 12.064], [-6.143, 2.81, 12.187], [-3.964, 4.174, 12.274], [-1.102, 1.406, 14.028], [-6.412, 1.106, 14.128], [-3.68, 5.771, 14.205], [-9.112, 5.665, 14.196], [-10.188, 2.266, 14.215], [-11.833, 4.774, 14.281], [-7.56, 3.315, 14.635], [-0.065, 2.801, 15.733], [-9.77, 4.004, 15.815], [-2.524, 1.675, 15.81], [-7.349, 5.292, 15.863], [-5.012, 0.726, 15.929], [-1.933, 3.534, 16.971], [-11.608, 4.67, 17.017], [-5.538, 4.539, 17.046], [-4.341, 2.48, 17.072], [-9.176, 5.854, 17.064], [-3.16, 5.616, 17.097], [-0.738, 1.069, 17.082], [-10.368, 2.214, 17.107], [-7.961, 3.438, 17.156], [-6.79, 1.388, 17.201], [-0.15, 2.914, 18.465], [-9.787, 4.057, 18.493], [-2.55, 1.779, 18.493], [-7.369, 5.196, 18.528], [-4.95, 0.646, 18.54], [-10.369, 2.235, 19.79], [-7.958, 3.375, 19.823], [-0.734, 1.097, 19.784], [-3.141, 5.634, 19.805], [-5.553, 4.504, 19.807], [-9.196, 5.874, 19.799], [-6.778, 1.346, 19.832], [-11.607, 4.732, 19.776], [-1.964, 3.597, 19.776], [-4.368, 2.468, 19.8], [-9.784, 4.054, 21.152], [-7.374, 5.193, 21.181], [-0.146, 2.912, 21.143], [-2.552, 1.781, 21.171], [-4.962, 0.656, 21.196], [-10.37, 2.238, 22.497], [-7.96, 3.371, 22.509], [-0.735, 1.103, 22.494], [-3.144, 5.635, 22.507], [-5.551, 4.502, 22.511], [-9.193, 5.872, 22.5], [-6.784, 1.337, 22.524], [-11.604, 4.736, 22.482], [-1.968, 3.602, 22.494], [-4.377, 2.468, 22.517], [-9.784, 4.059, 23.812], [-7.367, 5.182, 23.843], [-0.152, 2.924, 23.814], [-2.56, 1.787, 23.849], [-4.961, 0.645, 23.867], [-10.372, 2.236, 25.2], [-7.959, 3.367, 25.204], [-0.734, 1.109, 25.186], [-3.144, 5.636, 25.22], [-5.552, 4.497, 25.223], [-9.185, 5.866, 25.206], [-6.784, 1.329, 25.233], [-11.598, 4.744, 25.17], [-1.971, 3.606, 25.207], [-4.38, 2.465, 25.232]]}}], "notes_on_the_results": {"notes": ["the search could add or remove atoms at the chemical potentials given, as if from a reservoir, and the interface energy includes what that gained; had the two crystals been their only source, with pure elements left over or the alloy's proportions shifted, the same cells would give 2.15 J/m², or less if those elements reacted in turn"]}, "run_times": ["structure search with the learned potential PET-MAD, 5 runs (103 to 228 atoms): 413 to 1,244 s each on 16 vCPUs (AMD EPYC).", "r²SCAN relaxation in our DFT code, 4 runs (103 to 228 atoms): 86 to 488 s each on 16 vCPUs (AMD EPYC, Intel Xeon).", "r²SCAN single point in our DFT code (115 atoms): 885 s on 16 vCPUs (Intel Xeon).", "r²SCAN single point in our DFT code, 2 runs (103 to 166 atoms): 110 to 198 s each on 16 vCPUs (AMD EPYC).", "r²SCAN single point in our DFT code (228 atoms): 142 s on 60 vCPUs (AMD EPYC)."]}